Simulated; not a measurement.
{"formula": "Na2NpPuCl8", "space_group": "P2/m", "property": "magnetic ordering temperature, exchange couplings and magnons", "method": {"name": "r²SCAN+U (U = 1 eV on Np and 1 eV on Pu) fit to collinear orders' energies, with a classical Monte Carlo", "program": "The DFT code and UppASD 6.0.2", "known_error": "Our tests had too few crystals with such spins to give its error."}, "notes": ["These values belong to the calculated collinear order, which may well not be the real one, and another order would have others.", "Because of the f moments of Np and Pu, none of the figures below is given as a value.", "The couplings are from the energies of collinear orders, with the relaxed crystal held. 22 runs were made, in cells of up to 24 atoms. The k-meshes have 16 to 36 points.", "The Curie–Weiss temperature is much rougher than an ordering temperature, and can have the wrong sign where couplings compete.", "With a U the couplings and magnons may still be too strong. Classical spins order too low, which can hide that in the temperature.", "The remaining notes are on the crystal's structure and ground state.", "The ground state's moments on neptunium and plutonium are the spins alone, without the orbital moments that spin–orbit coupling brings. The real moments on neptunium and plutonium, and their order, may be quite different, or they may vanish.", "r²SCAN+U can choose the wrong magnetic order, or give one to a crystal that really has none."], "caution": "Some of these results are doubtful; see the notes after them.", "structure": {"cell": {"a": 6.33, "b": 8.554, "c": 6.513, "beta": 92.01}, "sites": [["Na", "2i", 0, 0.2505, 0], ["Np", "1g", 0.5, 0, 0.5], ["Pu", "1h", 0.5, 0.5, 0.5], ["Cl", "2m", 0.2281, 0, 0.169], ["Cl", "2n", 0.229, 0.5, 0.1747], ["Cl", "4o", 0.2784, 0.251, 0.6616]], "relaxed_in": "r²SCAN+U (U = 1 eV on Np and 1 eV on Pu)", "starting_structure": "a calculated one from the Alexandria database"}, "values": {"curie_temperature_K": null}, "ground_state": {"method": "r²SCAN+U", "program": "dft", "energy_above_hull_meV_per_atom": 50, "magnetic_order": "ferrimagnetic", "kind_of_order_is_decided_in_this_method": false}, "notes_on_the_results": {"notes": ["They are fitted to E = −Σ J e·e over pairs of unit vectors, so a positive J favours parallel spins. There are 7 couplings, out to 7.8 Å, which take in those of longer bonds. Of the couplings, 5 are too small to tell from none, and taken as none. The fit misses the energies by 0.03 meV per spin, where those energies span 1.2 meV per spin. So large a misfit could hide weak couplings that matter, so the results are rough. The spins are Np 4.0 and Pu 5.0 μB, by the orders' net moments. Spin–orbit coupling is left out, and the functional describes the f moments of Np and Pu badly, so what follows may be far from the truth.", "The chief couplings in meV, each with the first atom's number of such neighbours and how their spins lie: Np–Pu −0.59 (2 at 4.28 Å, opposed), +0.01 (4 at 7.79 Å, opposed).", "All of one atom's couplings add up to: Np +1.14, Pu +1.14 meV. In such a sum each counts as positive where it favours this order. In the model, parallel spins lie 1.1 meV per spin above this order, with the structure held.", "Cooled in UppASD, the model ends in a spiral or canted state, 0.04 meV per spin below this order. That gain is 6.1% of the cooled state's energy. In that state the Np–Pu pairs at 7.79 Å that are opposed in this order have a mean cosine of +1.00. The gain is under twice what the fit misses its own energies by, so it doesn't show which state is really lower.", "In a classical Monte Carlo (UppASD) the cooled state orders at 0.78 K, against 4.7 K in mean field. That state isn't the collinear order that was calculated. In one direction its order has next to no stiffness, since its layers or chains are hardly coupled or since couplings cancel, and a lone layer or chain of such spins never quite orders. So the Monte Carlo's figure is only an estimate: the temperature at which the order spreads across the finite sample that was simulated, or across one of its layers. Whether and where the real crystal orders would depend on its anisotropy and on quantum fluctuations, which are left out. The Curie–Weiss temperature is −4.3 K for these classical spins. In a ferrimagnet the Curie–Weiss temperature describes only the susceptibility far above the transition, and says little about the transition itself.", "With the same couplings, quantum spins that all had one S would have mean-field and Curie–Weiss temperatures (S + 1)/S times as large as these classical ones. But the model's moments differ in size, and if the real spins do too, no such factor holds.", "The remaining notes are on the crystal's structure and ground state.", "The magnetic order is undecided, since the lowest states are too close to rank with confidence.", "The gap depends on the order: in r²SCAN+U and on the same k-points, another state, with opposed spins and no net moment, has a gap that is 0.07 eV wider."]}, "run_times": {"this_property": ["r²SCAN+U single point, 2 runs (12 atoms, 36 k-points, spin-polarised): 60 to 63 s each on 4 vCPUs (Intel Xeon).", "r²SCAN+U single point, 20 runs (24 atoms, spin-polarised): from 30 s (18 k-points) to 64 s (16 k-points) on 16 vCPUs, summing to 14 min.", "UppASD, classical Heisenberg Monte Carlo temperature scan with the model's ground state (2 spins and 6 couplings per cell, supercells of some thousands of spins): 35 s on 16 vCPUs (Intel Xeon).", "Together these used 4.1 vCPU-hours."]}}